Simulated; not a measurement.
{"formula": "BaSc2(SeO3)4", "space_group": "P-1", "property": "a calculation that gave no result", "of": {"calculation": "a search for hops in a learned potential", "settings": {"ion": "Ba", "by": "interstitial"}}, "method": {"name": "a search for hops in a learned potential, for the crystal as relaxed in r²SCAN", "program": "UPET 0.3.1, and the DFT code"}, "notes": ["The remaining notes are on the crystal's structure and ground state.", "The gap in r²SCAN is typically 20 to 30% too narrow, by our tests."], "structure": {"cell": {"a": 5.374, "b": 7.079, "c": 7.975, "alpha": 85.67, "beta": 89.52, "gamma": 85}, "sites": [["Ba", "1a", 0, 0, 0], ["Sc", "1b", 0, 0, 0.5], ["Sc", "1e", 0.5, 0.5, 0], ["Se", "2i", 0.0063, 0.5479, 0.735], ["Se", "2i", 0.4766, 0.1992, 0.687], ["O", "2i", 0.0231, 0.7119, 0.5721], ["O", "2i", 0.16, 0.6424, 0.8936], ["O", "2i", 0.2459, 0.9359, 0.2999], ["O", "2i", 0.2744, 0.03, 0.6782], ["O", "2i", 0.2976, 0.4155, 0.2095], ["O", "2i", 0.4368, 0.241, 0.895]], "relaxed_in": "r²SCAN", "starting_structure": "a calculated one from the Open Quantum Materials Database"}, "ground_state": {"method": "r²SCAN", "program": "dft", "energy_above_hull_meV_per_atom": 0, "magnetic_order": "none"}, "notes_on_the_results": {"notes": ["No barrier is given for interstitial Ba, since the search in the learned potential failed to reach the saddle of a hop that may decide the barrier, and a second search, in PET-OMat, gave no sound path either. So DFT had no sound path to calculate. The search ran in the learned potential PET-MAD, in a supercell of 76 atoms that repeats every 10.7 Å, with the crystal's lattice held. The interstitial and its saddles were then relaxed again in a cell of 304 atoms (15.9 Å), whose energies are given. The potential has no notion of charge. The interstitial can rest in several forms. The lowest turned up only along one of the paths, and is at (0.45, 0.38, 0.55), with 9 O at 2.70 to 3.13 Å and 6 Se at 3.30 to 3.80 Å (2 atoms of O and Se have moved up to 1.7 Å). Form A, which is 1.22 eV higher, is at (0.49, 0.26, 0.35), with 6 O at 2.51 to 2.68 Å and 4 Se at 3.01 to 3.42 Å. Form B, which is 1.42 eV higher, is at (0.51, 0.42, 0.45), with 5 O at 2.56 to 3.00 Å and 4 Se at 2.92 to 3.36 Å (1 atom of O has moved 1.1 Å). Form C, which is 1.09 eV higher, is at (0.46, 0.09, 0.03), with 7 O at 2.61 to 2.94 Å, 1 more O at 3.07 Å, 2 Se at 3.17 to 3.29 Å, 1 Sc at 3.42 Å and 2 Ba at 3.52 Å (1 atom of O has moved 1.2 Å). Energies are counted from the interstitial's lowest form. The interstitial's lowest hops are one from form C to form C, in which 2 atoms move together, by 2.64 and 2.64 Å, with its saddle at 1.22 eV (1.68 in the smaller cell); one from form C to form A, of 2.94 Å, at 1.34 eV; one from form A to form B, of 1.44 Å, at 1.48 eV; one from form C to form A, in which 2 atoms move together, by 4.31 and 2.90 Å, at 1.50 eV (2.06 in the smaller cell); one from form B to form B, of 1.41 Å, at 1.52 eV. Of 32 candidate hops, 19 were followed to a saddle, and 6 of those proved to be several hops in a row. The search dropped 2 of the 32 beforehand, for lying over about 5 eV halfway or for sliding to another resting place. As the potential relaxes them, without DFT, the hops that it followed to a saddle cross the crystal along a at 1.50 eV, which fails a check and may be far off. That figure doesn't count as a value. Halfway along, and roughly relaxed by the potential in the smaller cell, 2 hops whose saddles weren't reached lie at 2.15 eV and 3.17 eV. The search broke down there, so that is no result. Their bands had their highest images at 4.29 eV and 23.15 eV when given up, which is no result either. Every barrier, place, length and energy here, but the perfect crystal's, comes from structures that the learned potential relaxed and DFT didn't. Fixed settings of the search for hops, unless a run says otherwise: BFGS relaxes the defect's forms to 0.015 eV/Å or for 150 steps, whichever comes first. Each hop is first relaxed halfway along, in up to 5 of the roomiest ways past the atoms in between. Only hops that may bear on a barrier, and a few more, get a band, by one of those ways. Another way gets one only if its middle lies below that band's top, so a lower way can be missed. A band starts with 5 to 9 images between its ends, and has springs of 1 eV/Å² and the improved tangent. FIRE moves it to 0.3 eV/Å or for 25 steps, and then, with its top image climbing and looser limits for the others, to 0.04 eV/Å or for 80 steps. A band that passes a resting place is split there. A top image that hasn't settled is then moved on its own, by BFGS. A hop is given up if its ends relax to other places, if over 0.12 eV/Å is left on its top image, or if an atom jumps over 2.2 Å between images. In a larger cell BFGS relaxes each form and saddle to 0.01 eV/Å or for 110 steps, with a saddle kept from moving along its unstable mode, or along its band if none is found. It counts as lost there if its fastest atom's distance to one of its 4 nearest neighbours changes by over 0.3 Å. Any band still running 120 minutes into the search is stopped, and so is any relaxation at 180 minutes. Fixed settings of the denser bands in PET-MAD: up to 12 hops that still have no saddle, and may decide the easiest path or the barrier that was asked for, get such bands from two starts, and keep the lower. Those have 7 to 35 images between their ends, whatever number the run has set, and springs of 5 eV/Å². FIRE moves them whole for up to 250 steps, and only then do their top images climb, by BFGS. They are given up 220 minutes into the search, and in this potential the search's other two limits on time are 180 minutes longer than usual. Within one search, any second potential only recalculates the energies, with no atom moved, and its figures aren't given here."]}, "run_times": {"this_calculation": ["The learned potential PET-MAD, relaxations and nudged elastic bands for an interstitial's hops, then single points of the smaller cell in PET-OMat (77 atoms, at least 19 paths, minima and saddles relaxed again with 305 atoms): 4.7 h on 16 vCPUs (AMD EPYC).", "The learned potential PET-OMat, relaxations and nudged elastic bands for an interstitial's hops, unfinished (77 atoms): 71 s on 16 vCPUs (AMD EPYC).", "Together these used 76 vCPU-hours."]}}